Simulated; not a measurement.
{"formula": "BaCa2Ag2", "space_group": "P2_1/m", "property": "plasma frequency and Fermi velocity", "method": {"name": "r²SCAN", "program": "The DFT code and BoltzTraP2 26.3.1", "known_error": "In our tests on 28 metals, its plasma frequencies missed the measured ones by 13% in the median and were mostly too high, most of all in the magnets Fe and FeSn, at 1.7 and 2.6 times the measured."}, "notes": ["BoltzTraP2 interpolated the bands from 1290 irreducible k-points. The sums over the Fermi surface are at 300 K, without spin–orbit coupling. The plasma frequency is Drude's, unscreened. All electrons are taken to have one mean free path λ, which isn't calculated. Correlations that make electrons heavier are left out."], "values": {"plasma_frequency_eV": 2.87, "rms_fermi_velocity_1e5_m_per_s": 3.96, "resistivity_times_mean_free_path_1e-16_ohm_m2": 25.1, "lowest_plasma_frequency_eV": 2.27, "highest_plasma_frequency_eV": 3.49, "resistivity_times_mean_free_path_along_best_axis_1e-16_ohm_m2": 17.3, "resistivity_times_mean_free_path_along_worst_axis_1e-16_ohm_m2": 38.4}, "structure": {"cell": {"a": 5.721, "b": 5.061, "c": 12.022, "beta": 102.72}, "sites": [["Ba", "2e", 0.2537, 0.25, 0.2314], ["Ca", "2e", 0.308, 0.25, 0.8898], ["Ca", "2e", 0.7718, 0.25, 0.5122], ["Ag", "2e", 0.3294, 0.25, 0.6337], ["Ag", "2e", 0.8566, 0.25, 0.9844]], "relaxed_in": "r²SCAN", "starting_structure": "a calculated one from the Alexandria database"}, "ground_state": {"method": "r²SCAN", "program": "dft", "energy_above_hull_meV_per_atom": 51, "magnetic_order": "none"}, "notes_on_the_results": {"notes": ["The plasma frequency is 3.49 eV along b, 2.73 at 5° from a and 2.27 at 5° from the normal to the ab plane, with a root mean square of 2.87. On their own k-mesh, these sums have 0.68 states per eV and atom at the Fermi level.", "The resistivity times λ is 17.3 × 10⁻¹⁶ Ω m² along b, 28.1 at 4° from a and 38.4 at 4° from the normal to the ab plane, with a harmonic mean of 25.1."]}, "run_times": {"this_property": ["r²SCAN single point with band energies, 7 runs (10 atoms, 140 k-points): from 11 s (bands at 72 k-points) to 75 s (bands at 1,290 k-points) on 16 vCPUs, summing to 4.9 min.", "BoltzTraP2, band interpolation and Boltzmann transport, 4 runs (10 atoms, 6 bands): from 3 s (72 irreducible k-points) to 7 s (1,290 irreducible k-points) on 4 vCPUs (AMD EPYC), summing to 18 s.", "Together these used 79 vCPU-minutes."]}}